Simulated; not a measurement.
{"formula": "Ba2CuIr3O12", "space_group": "P-1", "property": "Bader charges", "method": {"name": "r²SCAN+U (U = 3 eV on Cu), with Bader's analysis of the density", "program": "our DFT code", "known_error": "In our tests on over 100 crystals, our DFT code's and VASP's mean charges of an element differed by 0.01 e in the median, and by about 0.3 e at most, in perchlorates, where our DFT code's match a calculation with all the electrons."}, "notes": ["Sites are numbered by element in the order of the structure's list, and are given only where an element's atoms differ by 0.05 e or more.", "A Bader charge is not an oxidation state: in a salt it's usually smaller, and in an alloy it also counts how the atoms share the space.", "Our own script averages the atoms' charges, and gives any maximum of the density on a bond between two like atoms of a non-metal or metalloid to those atoms.", "Electrons between the atoms, as in an electride, count as an atom's unless the density has a maximum there.", "The values leave out spin–orbit coupling.", "The remaining notes are on the crystal's structure and ground state.", "The magnetic orders were compared without spin–orbit coupling, which is strong on Ir, and can change which is lowest.", "r²SCAN+U can choose the wrong magnetic order, or give one to a crystal that really has none."], "caution": "The crystal's structure or ground state is in some doubt; see the notes after the results.", "structure": {"cell": {"a": 6.316, "b": 6.898, "c": 6.983, "alpha": 61.76, "beta": 88.29, "gamma": 63.35}, "sites": [["Ba", "2i", 0.1253, 0.2713, 0.3365], ["Cu", "1a", 0, 0, 0], ["Ir", "1d", 0.5, 0, 0], ["Ir", "1e", 0.5, 0.5, 0], ["Ir", "1h", 0.5, 0.5, 0.5], ["O", "2i", 0.1606, 0.7025, 0.9951], ["O", "2i", 0.2015, 0.5394, 0.4773], ["O", "2i", 0.2083, 0.103, 0.8225], ["O", "2i", 0.3462, 0.3132, 0.9932], ["O", "2i", 0.3725, 0.8592, 0.2594], ["O", "2i", 0.4267, 0.6771, 0.6754]], "relaxed_in": "r²SCAN+U (U = 3 eV on Cu)", "starting_structure": "a calculated one from the Alexandria database"}, "values": {"mean_charges_e": {"Ba": 1.68, "Cu": 1.25, "Ir": 2.21, "O": -0.94}, "charges_of_unlike_sites_e": {"Ir1": 2.24, "Ir2": 2.1, "Ir3": 2.28, "O1": -0.96, "O2": -0.86, "O3": -0.87, "O4": -0.96, "O5": -0.98, "O6": -0.98}, "mean_basin_volumes_Å3": {"Ba": 24.2, "Cu": 9.2, "Ir": 10.8, "O": 11.9}}, "ground_state": {"method": "r²SCAN+U", "program": "our DFT code", "energy_above_hull_meV_per_atom": 29, "magnetic_order": "ferrimagnetic"}, "notes_on_the_results": {"notes": ["The remaining notes are on the crystal's structure and ground state.", "The crystal's relaxation moved far from the starting structure.", "The crystal's relaxation began in space group R-3m with 18 atoms in the primitive cell, and didn't keep that symmetry.", "Against the structure on which the magnetic orders were first compared, the lowest one's relaxation strains the crystal by up to 6.4% and shifts atoms by up to 0.84 Å.", "The crystal comes out as a metal with its U, which suits insulators: a U favours moments, and an order of charges or orbitals that would open a gap can be missed."]}, "run_times": {"this_property": ["Our DFT code, r²SCAN+U single point with Bader charges (18 atoms, 392 k-points, spin-polarised): 3.0 min on 16 vCPUs (AMD EPYC)."]}}